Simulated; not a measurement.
{"defect": "a vacancy of O", "passivant": "H and F", "place": "3.2 Å into the amorphous InGaZnO₄ from interface 1, amorphous InGaZnO₄ under amorphous SiO₂", "stack": "amorphous SiO₂ on amorphous InGaZnO₄ (model 2)", "series": ["the passivants of one O vacancy (at O131, a vacancy of O) in a stack of amorphous SiO₂ on amorphous InGaZnO₄ (model 2), by the passivant", "H and F at the O vacancy of amorphous InGaZnO₄ in a stack of amorphous SiO₂ on amorphous InGaZnO₄ (model 2), by its depth at interface 1, amorphous InGaZnO₄ under amorphous SiO₂"], "model": "The clean cell has 245 atoms and is 11.0 × 11.0 Å in the plane. It repeats 14 Å of amorphous InGaZnO₄ and 13 Å of amorphous SiO₂, with no vacuum. The periodic stack has 14 Å of amorphous InGaZnO₄ and 13 Å of amorphous SiO₂, with two abrupt interfaces and no hydrogen. Both glasses were melted and quenched together, with walls to keep their cations from mixing, on the learned potential NEP89, and then annealed on the learned potential PET-MAD, while a restraint kept the layers from polarising along the normal. This one was chosen from 8 that r²SCAN relaxed, by their energies, gaps, built-in fields and odd coordinations. r²SCAN aged it by keeping whichever of 280 local disturbances lowered it, and relaxed its atoms and its period at a fixed area. It is one model of many possible local structures.", "method": "Plane-wave PAW DFT in our DFT code, with waves that fade out about a cutoff of 510 eV and end at 561, the one k-point (¼, ¼, ¼) and 0.01 eV of Gaussian smearing. The meta-GGA r²SCAN and the screened hybrid HSE06 each relaxed all the atoms, at a fixed lattice. The learned potential PET-MAD, which knows no charge, relaxed 70 starts of the bare defect and 58 with the passivant, and proposed their forms. Rough neutral single points, and then the relaxed states' orbitals, suggested which charges could be stable with the Fermi level between about -0.2 and 2.9 eV on HSE06's scale below. No charge past ±4 was tried, nor past ±2 in a cell that differs from the clean one only by an O atom or an added H. r²SCAN relaxed the likeliest forms, and any that were built by rule, with the charge +2, +1 or 0 when bare and +2, +1 or 0 with the passivant. In each charge that the bare defect or the passivated one held, it also relaxed any new form among the lowest two that another learned potential found from those forms and 32 or more distortions. For the bare and the passivated defect that search had two rounds, whose starts and forms are counted together, repeats included. The second had more and other distortions, and handed up to twice as many forms to r²SCAN. In the end, in the model of the images, one Gaussian and its dipole were replaced, unless that gave a lower energy, by three Gaussian charges of either sign, at the defect's centre and 4 Å above and below it, which add up to its own and are fitted to the far atoms' potential. The forms were then ranked again. HSE06 relaxed the lowest of them, and further starts. Each charge's lowest state was then solved again with a free spin and a search for lower electronic states. A charge counts only if it stays at the defect, and its periodic images are removed by this study's own solution of Komsa and Pasquarello's model for layered dielectrics. The single points are only of the charges that HSE06 holds. So small a cell can't show a shallow level. A layer's band edges are calculated apart, in the same functional on a k-mesh, and lined up by the potential at its inner atoms. They are the bulk material's, and lack a thin layer's confinement, though a monolayer's are those of the lone sheet. A crystal's have r²SCAN's shift from spin–orbit coupling, which nothing else has, and a glass's lie in the tails of its bands. No energy has vibrations or temperature.", "known_errors": "Against 10 measured activation energies of H₂'s reaction with dangling bonds and of the H's loss, with zero-point terms, HSE06 was 0.35 eV off on average (16% of their size). That missed our marks, but beat predicting no change between like cases. The others' mean misses were: HISS 0.36 eV (17%), r²SCAN 0.39 eV (18%). At the Si and Ge of a channel, its barriers counted from H₂ in the gas were on average 0.33 eV too low (21%), and its energies to free an H atom 0.48 eV too high (18%). Some of the measured barriers count from H₂ dissolved in the oxide, which could move that first error by 0.1 eV (6%) either way. Those are all in Si, SiGe, SiC or SiO₂, and no other material's, passivant's or step's energy was checked. r²SCAN's anharmonic X–H stretches were on average 2.6% from 12 measured ones, some of them on free surfaces. That failed our check, as it did no better between like cases than predicting no change. Against 10 measured levels of dangling bonds at Si and SiC under SiO₂, HSE06 was 0.58 eV off on average (28% of the gap). That failed our check, as it did no better between like cases than predicting no change. On Si its +1/0 levels were on average 0.31 eV too low (28%), and its 0/−1 levels 0.13 eV too high (12%). On SiC those of a C adatom over a second-layer C, which may not be the measured centre, were 2.01 eV too high (62%). Against 46 measured levels of main-group defects in bulk crystals, placed in the middle of such stacks' channels, HSE06 gave a value for 43, and was 0.13 eV off on average (7% of the gap). That missed our marks, but beat predicting no change between like cases. Against 24 measured levels of transition metals placed likewise, HSE06 was 0.18 eV off on average (13% of the gap). That passed our check. Against 9 measured levels in insulators, which are less surely assigned, HSE06 gave a value for 7, and was 0.54 eV off on average (8% of the insulator's calculated gap), mostly too low. That missed our marks, but beat predicting no change between like cases. Against 36 measured valence offsets at insulators, HSE06 was 0.73 eV off on average (36% of their size), mostly too low. That missed our marks, but beat predicting no change between like cases. HSE06's isotropic hyperfine couplings were a median of 22% from 9 measured ones. That missed our marks, but beat predicting no change between like cases. This stack's HSE06 barrier for holes from amorphous InGaZnO₄ into amorphous SiO₂, as a mean over its interfaces, is 0.48 eV (30%) under one laboratory's measurement. A 4×4 k-mesh moved r²SCAN's formation energies of seven defects by up to 0.03 eV (about 1%) in a stack on Si that is 12 Å wide, and a Si vacancy's by 0.18 eV (about 5%) in one of 11 Å. The search for forms had one round unless the method says two, and it can miss a lower one, above all in a glass. After one round, a harder search put some charge over 0.1 eV lower in r²SCAN in 18 of 70 random defects, by 0.55 eV on average (19% of those formation energies) and up to 1.3. After two, a third round did so in 8 of 50 others, by 0.47 eV on average (23% of those formation energies) and up to 1.0. A state with fewer than two unpaired electrons had our DFT code's light search for lower electronic states, and its standard one lowered none of 180 such states. In 139 defects, VASP's r²SCAN levels on the same structures differed by 0.02 eV on average (0.8% of the first layer's HSE06 gap). In 73 cases drawn at random, a wider search from another seed found a passivated form over 0.1 eV lower in r²SCAN for 21, by up to 3.44 eV (74% of its binding energy). In 69 cases, VASP's r²SCAN binding energy on the same structures differed by 0.03 eV on average (0.5%).", "notes": ["Bare: In r²SCAN charge +2 lies 1.48 eV lower, by its relaxation alone, once the defect has moved to a site nearby, which isn't counted here.", "Bare: In charge +2 and 0 the atoms ended in different forms in HSE06 and r²SCAN, so part of their difference is one of structure.", "Bare: No vacancy was annealed. An ionic glass can close up around an ionised one, so charge +2 may reach lower forms, which would raise its levels. In two bulk cells of amorphous IGZO, anneals gained 0.5 to 0.9 eV, though much of that may have been the glass's own ageing.", "Bare: A level within about 1 eV of an edge of amorphous InGaZnO₄ may be that of a carrier which the glass traps by itself, beside the defect.", "With the passivant: None of the other charges that were tried gave HSE06 a deep level in that range. This cell can't show a shallow level.", "Bare: In HSE06's charge +2, +1 and 0 the atoms that have moved or rebonded reach nearly or right across the cell, so that form may need its own periodic images. "], "conventions": "Edges, levels and orbitals count from each functional's own valence edge of amorphous InGaZnO₄, where that layer comes nearest to the bare defect. A built-in field makes that edge vary with depth, which moves any energy that changes the charge. A binding energy is what it takes to remove the passivant, and a reaction energy is negative where passivation gives energy off. An energy at an edge or at mid-gap has the Fermi level there in amorphous InGaZnO₄, and each defect in its lowest held charge. Atoms keep their numbers in the clean stack, added ones follow those, and z runs across the layers. Each near atom is at its periodic image nearest the defect, so a bond may cross the cell's edge. An IAO charge is an atom's charge in our DFT code's intrinsic atomic orbitals.", "band_edges_eV": {"HSE06": {"amorphous InGaZnO₄": {"valence": 0.0, "conduction": 2.62}, "amorphous SiO₂": {"valence": -1.46, "conduction": 6.01}}, "HISS": {"amorphous InGaZnO₄": {"valence": 0.0, "conduction": 3.55}, "amorphous SiO₂": {"valence": -1.62, "conduction": 6.92}}, "TASK": {"amorphous InGaZnO₄": {"valence": 0.0, "conduction": 2.47}, "amorphous SiO₂": {"valence": -1.69, "conduction": 6.8}}, "r²SCAN": {"amorphous InGaZnO₄": {"valence": 0.0, "conduction": 1.51}, "amorphous SiO₂": {"valence": -1.45, "conduction": 4.92}}}, "binding_energy_eV": {"against a free H atom and a free F atom": {"with both in charge +2": {"HSE06": 8.29, "HISS": 8.56, "r²SCAN": 8.51}, "at the valence edge": {"HSE06": 8.29, "HISS": 8.56, "r²SCAN": 8.51}, "at mid-gap": {"HSE06": 8.29, "HISS": 8.56, "r²SCAN": 8.51}, "at the conduction edge": {"HSE06": 7.27, "HISS": 6.69, "r²SCAN": 8.09}}}, "reaction_energy_at_mid-gap_eV": {"exchanging atoms with H₂ molecules and F₂ molecules": {"HSE06": -5.25, "HISS": -5.65, "r²SCAN": -5.32}, "from HF": {"HSE06": -2.35, "HISS": -2.61, "r²SCAN": -2.5}}, "effect on the gap of amorphous InGaZnO₄": {"bare, it has a deep level in the gap; with the passivant, it has the charge +2 across the gap, as a fixed charge or an ionised donor": ["HSE06", "HISS", "r²SCAN"]}, "lowest_held_charges_as_the_Fermi_level_rises_through_that_gap": {"bare": {"HSE06": ["+2", "0"], "HISS": ["+2", "0"], "TASK": ["+2", "0"], "r²SCAN": ["+2", "0"]}, "passivated": {"HSE06": ["+2"], "HISS": ["+2"], "r²SCAN": ["+2"]}}, "charge_transition_levels_eV": {"bare": {"+2/+1, which are never the lowest together in HSE06": {"HSE06": 2.28, "HISS": 2.64, "TASK": 1.65, "r²SCAN": 1.53}, "+2/0": {"HSE06": 2.11, "HISS": 2.62, "TASK": 1.41, "r²SCAN": 1.3}, "+1/0, which are never the lowest together in HSE06": {"HSE06": 1.94, "HISS": 2.6, "TASK": 1.18, "r²SCAN": 1.07}}, "passivated": "No deep level was found."}, "agreement_of_the_functionals": {"spread_of_the_binding_energy_at_mid-gap": "0.27 eV, or 3% of HSE06's binding energy", "all_give_the_reaction_with_the_elements_one_sign": true, "all_give_one_effect_on_the_gap": true}, "bare_at_mid-gap_in_HSE06": [{"charge": "+2", "net_spin_moment_mu_B": 0, "atoms": [{"atom": "Ga20", "bonds_angstrom": {"O221": 1.774, "O111": 1.806, "O75": 1.856, "O212": 1.924}, "bond_angles_degrees": [95.3, 96.9, 104.0, 112.0, 113.4, 129.6], "iao_charge": 1.04, "iao_charge_in_the_clean_stack": 1.05}, {"atom": "Ga6", "bonds_angstrom": {"O126": 1.769, "O120": 1.828, "O113": 1.874, "O106": 2.031}, "bond_angles_degrees": [87.1, 96.0, 105.2, 106.9, 120.4, 142.6], "iao_charge": 1.09, "iao_charge_in_the_clean_stack": 1.08}, {"atom": "Zn56", "bonds_angstrom": {"O76": 1.874, "O233": 1.942, "O86": 1.993}, "bond_angles_degrees": [107.2, 125.6, 126.9], "iao_charge": 1.51, "iao_charge_in_the_clean_stack": 1.52}, {"atom": "Ga8", "bonds_angstrom": {"O70": 1.839, "O69": 1.851, "O85": 1.868, "O188": 1.891}, "bond_angles_degrees": [90.3, 93.3, 102.3, 109.9, 126.3, 136.8], "iao_charge": 1.03, "iao_charge_in_the_clean_stack": 1.0}, {"atom": "O238", "bonds_angstrom": {"Zn60": 1.91, "Zn57": 1.944, "In27": 2.026}, "bond_angles_degrees": [96.3, 117.1, 134.4], "iao_charge": -1.14, "iao_charge_in_the_clean_stack": -1.06}, {"atom": "Ga11", "bonds_angstrom": {"O77": 1.789, "O191": 1.873, "O119": 1.885, "O110": 1.93}, "bond_angles_degrees": [95.0, 96.8, 102.7, 113.3, 122.6, 122.9], "iao_charge": 1.09, "iao_charge_in_the_clean_stack": 1.08}, {"atom": "O212", "bonds_angstrom": {"Ga20": 1.924, "Zn52": 1.925, "In23": 2.144}, "bond_angles_degrees": [88.6, 91.5, 121.8], "iao_charge": -0.95, "iao_charge_in_the_clean_stack": -0.96}, {"atom": "Ga15", "bonds_angstrom": {"O230": 1.778, "O89": 1.823, "O202": 1.877, "O119": 1.928}, "bond_angles_degrees": [91.5, 103.0, 107.3, 109.2, 113.6, 128.8], "iao_charge": 1.1, "iao_charge_in_the_clean_stack": 1.09}], "distances_across_the_defect_angstrom": {"Ga20–Zn56": 3.96, "Ga6–Zn56": 4.29, "Ga20–Ga6": 4.47}, "new_bonds_angstrom": {"Ga6–O106": 2.03, "Ga20–O212": 1.92, "In29–O75": 2.25, "In32–O222": 2.22, "In32–O224": 2.43, "In36–O192": 2.26, "Zn53–O92": 2.23, "Zn53–O139": 2.26, "Zn59–O111": 2.19}, "broken_bonds_angstrom": {"Ga8–O238": 2.99, "Ga11–O212": 3.19, "Ga15–O191": 2.59, "In29–O224": 3.28, "In32–O234": 2.69, "In34–O192": 3.59, "In36–O87": 2.99, "Zn45–O63": 2.61, "Zn53–O73": 3.24}, "largest_move_of_a_host_atom_angstrom": {"within 5 Å": 1.1, "beyond": 0.97}, "included_correction_for_periodic_images_eV": 0.35}], "passivated_in_HSE06": [{"charge": "+2", "net_spin_moment_mu_B": 0, "atoms": [{"atom": "H246", "bonds_angstrom": {"O222": 0.979}, "iao_charge": 0.39}, {"atom": "F247", "bonds_angstrom": {"Ga20": 1.881, "Zn56": 2.099}, "bond_angles_degrees": [117.0], "iao_charge": -0.59}, {"atom": "Ga20", "bonds_angstrom": {"O111": 1.781, "O75": 1.804, "O221": 1.812, "F247": 1.881}, "bond_angles_degrees": [99.0, 103.3, 109.2, 109.5, 113.6, 122.1], "iao_charge": 1.11, "iao_charge_in_the_clean_stack": 1.05}, {"atom": "Ga6", "bonds_angstrom": {"O126": 1.799, "O120": 1.846, "O113": 1.892, "O106": 2.057}, "bond_angles_degrees": [86.2, 91.2, 101.6, 104.6, 122.7, 154.4], "iao_charge": 1.08, "iao_charge_in_the_clean_stack": 1.08}, {"atom": "Zn56", "bonds_angstrom": {"O76": 1.876, "O86": 2.019, "O233": 2.048, "F247": 2.099}, "bond_angles_degrees": [83.5, 93.5, 95.8, 121.5, 127.9, 130.2], "iao_charge": 1.53, "iao_charge_in_the_clean_stack": 1.52}, {"atom": "In34", "bonds_angstrom": {"O98": 2.051, "O78": 2.151, "O192": 2.182, "O183": 2.182, "O222": 2.351}, "iao_charge": 1.31, "iao_charge_in_the_clean_stack": 1.29}, {"atom": "O82", "bonds_angstrom": {"In29": 2.025, "In32": 2.068, "In40": 2.132}, "bond_angles_degrees": [103.7, 104.4, 126.7], "iao_charge": -0.83, "iao_charge_in_the_clean_stack": -0.81}], "distances_across_the_defect_angstrom": {"Ga20–Zn56": 3.4, "Ga20–Ga6": 3.86, "Ga6–Zn56": 4.38}, "new_bonds_angstrom": {"Ga6–O106": 2.06, "Ga20–F247": 1.88, "In29–O98": 2.49, "Zn56–F247": 2.1, "O222–H246": 0.98}, "broken_bonds_angstrom": {"In34–O82": 3.1}, "largest_move_of_a_host_atom_angstrom": {"within 5 Å": 1.01, "beyond": 0.19}, "included_correction_for_periodic_images_eV": 0.25, "near_atoms_angstrom": {"F247": [-0.8, 0.99, 0.03], "Ga20": [-1.12, -0.78, -0.5], "O126": [1.99, -0.27, -0.16], "O221": [-0.81, -1.61, 1.09], "O111": [-0.17, -1.15, -1.95], "Ga6": [1.9, 1.23, 0.83], "H246": [1.61, -2.18, 0.18], "O120": [1.14, 0.68, 2.42], "In36": [-0.73, -0.42, 2.74], "O75": [-2.86, -1.14, -0.82], "Zn56": [-2.41, 2.04, 0.89], "O113": [1.24, 2.95, 1.25], "O222": [1.55, -3.15, 0.17], "O233": [-2.45, 0.84, 2.56], "Zn59": [-1.91, 1.94, -2.57], "In23": [-0.42, -3.69, 0.8], "O86": [-3.26, 1.77, -0.92], "O105": [2.59, -2.06, -2.4], "In32": [3.81, -1.18, -0.93], "O106": [3.82, 1.94, 0.69], "O192": [0.56, -3.25, 2.85], "O76": [-2.15, 3.65, 1.82], "In30": [1.75, -3.96, -1.86], "O82": [4.3, -2.93, 0.06], "In34": [2.36, -4.22, 2.11], "O183": [0.74, -5.46, 1.34], "O98": [3.8, -3.11, 3.05], "In29": [-5.4, -2.35, 1.5], "O78": [3.32, 5.21, 0.99], "In40": [5.22, -4.65, -0.8]}}], "hydrogen's_vibrations_in_r²SCAN": {"charge": "+2", "stretches_with_only_that_bond's_atoms_moving_per_cm": [{"bond": "O222–H246", "length_angstrom": 0.986, "with_H": {"harmonic": 3348, "anharmonic_fundamental": 3050}, "with_D": {"harmonic": 2437, "anharmonic_fundamental": 2282}}]}, "higher_forms_with_the_passivant": {"charge +2": {"r²SCAN": [{"eV_higher": 0.07, "net_spin_moment_mu_B": 0, "new_bonds_angstrom": {"Ga6–F247": 2.05, "Ga20–F247": 1.94, "O222–H246": 0.98}, "broken_bonds_angstrom": {"In34–O82": 3.11}}, {"eV_higher": 0.2, "net_spin_moment_mu_B": 0, "new_bonds_angstrom": {"Ga6–O202": 2.11, "Ga6–F247": 2.04, "Ga20–F247": 1.97, "O126–H246": 0.98}}, {"eV_higher": 0.54, "net_spin_moment_mu_B": 0, "new_bonds_angstrom": {"Ga6–F247": 1.89, "Ga20–O212": 1.96, "Zn56–F247": 2.14, "O126–H246": 0.99}, "broken_bonds_angstrom": {"Ga11–O212": 2.87, "Ga15–O191": 2.6}}]}}, "charges_tried_and_not_held_with_the_passivant": {"HSE06": {"+1": "an electron lay in the stack's own empty states, wholly or in part"}, "r²SCAN": {"+1": "an electron lay in the stack's own empty states, wholly or in part", "0": "an electron lay in the stack's own empty states, wholly or in part"}}, "run_times": ["r²SCAN relaxation in our DFT code, 44 runs (244 to 246 atoms): 64 to 617 s each on 16 vCPUs (AMD EPYC, AMD EPYC 9755, Intel Xeon, Intel Xeon 6975P-C).", "search of the defect's forms with the learned potential PET-MAD, 4 runs (244 to 246 atoms): 271 to 547 s each on 16 vCPUs (AMD EPYC).", "r²SCAN single point with a search for lower states in our DFT code, 5 runs (244 to 246 atoms): 119 to 280 s each on 16 vCPUs (AMD EPYC, Intel Xeon).", "r²SCAN rough single points on the proposed forms in our DFT code, 15 runs (244 to 246 atoms): 41 to 325 s each on 16 vCPUs (AMD EPYC, AMD EPYC 9R45, Intel Xeon, Intel Xeon 6975P-C).", "relaxations with a learned potential, and not DFT, 8 runs (244 to 246 atoms): 8 to 17 s each on one shared H100.", "HSE06 relaxation in our DFT code, 3 runs (245 to 246 atoms): 499 to 920 s each on 16 vCPUs (AMD EPYC, Intel Xeon).", "HSE06 single point with a search for lower states in our DFT code, 4 runs (244 to 245 atoms): 36 to 56 s each on one H200.", "HSE06 relaxation in our DFT code, 4 runs (244 atoms): 18 to 40 s each on one H200.", "r²SCAN relaxation in our DFT code, 2 runs (245 to 246 atoms): 18 to 20 s each on one H100.", "HSE06 relaxation in our DFT code (246 atoms): 41 s on one H100.", "HSE06 single point with a search for lower states in our DFT code (246 atoms): 38 s on one H100.", "HISS single point with a search for lower states in our DFT code, 4 runs (244 to 245 atoms): 60 to 74 s each on one H200.", "TASK single point with a search for lower states in our DFT code, 4 runs (244 to 245 atoms): 170 to 656 s each on 16 vCPUs (AMD EPYC, Intel Xeon).", "HISS single point with a search for lower states in our DFT code (246 atoms): 65 s on one H100.", "r²SCAN displacements of hydrogen in our DFT code (246 atoms): 435 s on 16 vCPUs (Intel Xeon)."]}